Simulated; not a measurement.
{"formula": "Li2PaSe3", "space_group": "Immm", "property": "magnetic ground state among collinear orders", "method": {"name": "r²SCAN", "program": "dft", "known_error": "On compounds of Ce, Yb and the actinides in our tests, it told rightly whether a magnet has a net moment or is an antiferromagnet in 29 of 41, and gave moments to 30 of 43 that have no magnetic order. Its competing phases and elements may have used any of our builds. Put on one zero, their energies agreed within 0.13 meV per atom in nine of ten, but about one magnetic run in fifty ended in another state."}, "notes": ["The moments are spins alone, and a site's is that within a sphere whose radius is about 0.4 of its atom's shortest bond.", "The values with spin–orbit coupling rest on a further run, with no atom moved and the spins started along c. All the others leave it out.", "Few compounds of Pa have been made, so a missing competing phase is likelier than usual.", "A partly filled 5f shell has several states in r²SCAN, and a calculation can end in one that is up to 0.1 eV per atom above the lowest, with another gap and another ranking of the magnetic orders.", "The moments on protactinium are the spins alone, without the orbital moment, which opposes the spin and is usually as large or larger. The real moments on protactinium, and their order, may be quite different, or they may vanish.", "The fillings of the 5f orbitals in these states weren't compared, so some of the difference between them may not be a coupling of the spins.", "r²SCAN puts the filled 5f levels of protactinium too high and the empty ones too low, so the real gap may be much wider than r²SCAN's.", "With spin–orbit coupling a gap in r²SCAN is usually too narrow, so it needn't be nearer the real one than the gap without."], "caution": "Some of these results are doubtful; see the notes after them.", "values": {"magnetic_order": "antiferromagnetic", "kind_of_order_is_decided_in_this_method": true, "net_moment_μB_per_formula_unit": 0.0, "site_moments_μB": {"Pa": [0.98, -0.98]}, "with_spin_orbit": {"sizes_of_spin_moments_μB": {"Pa": 0.9}}, "without_it_on_the_same_k_points": {"sizes_of_spin_moments_μB": {"Pa": 0.98}}, "list_of_orders": [{"order": "the ground state's order (spins opposed in all of the Pa–Pa pairs at 4.03 Å, all at 5.67 Å and 1/3 at 6.95 Å)", "energy_meV_per_magnetic_atom": -91}, {"order": "parallel spins", "energy_meV_per_magnetic_atom": 0}, {"order": "spins opposed in none of the Pa–Pa pairs at 4.03 Å, none at 5.67 Å and 2/3 at 6.95 Å", "energy_meV_per_magnetic_atom": 2.0}, {"order": "spins opposed in all of the Pa–Pa pairs at 4.03 Å, none at 5.67 Å and 2/3 at 6.95 Å", "energy_meV_per_magnetic_atom": 11.1}]}, "structure": {"cell": {"a": 4.126, "b": 5.694, "c": 11.915}, "sites": [["Li", "4i", 0, 0, 0.3397], ["Pa", "2a", 0, 0, 0], ["Se", "2d", 0.5, 0, 0.5], ["Se", "4j", 0.5, 0, 0.166]], "relaxed_in": "r²SCAN", "starting_structure": "a calculated one from the Alexandria database"}, "ground_state": {"method": "r²SCAN", "program": "dft", "energy_above_hull_meV_per_atom": 0}, "notes_on_the_results": {"notes": ["By their coarse meshes of k-points, the list's energies can be several meV off.", "Spins are opposed in all of the Pa–Pa pairs at 4.13 Å and in all at 5.69 Å. The spins form alternating (110) layers, 3.3 Å apart. The pairs that Se bridges at over 140° are Pa–Se–Pa at 5.69 Å (180°), all opposed.", "This is the lowest state found from six collinear starts. The list's distances and energies, per Pa, are from rougher runs with fewer k-points, on the structure relaxed from parallel spins. With the two compared states relaxed and with the full k-points, this state lies 118 meV per Pa below parallel spins. The list leaves out further states, from +13.9 up. In the list, the states at 0 and +2.0 are metals."]}}